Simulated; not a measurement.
{"formula": "Ag2S3", "space_group": "Fdd2", "property": "piezoelectric response", "method": {"name": "r²SCAN+rVV10, from the Berry phases and stresses of strained cells, the Born charges and the vibrations at Γ, at 0 K, with the response to a field in r²SCAN", "program": "dft", "known_error": "In our tests of r²SCAN on three crystals like wurtzite, d₃₃ was 2 to 20% from the measured one, and a soft crystal's coefficients, or those whose electrons' and atoms' parts largely cancel, can be much further off."}, "notes": ["The remaining notes are on the crystal's structure and ground state.", "r²SCAN+rVV10 puts Cu's and Ag's filled d levels too high, so such a compound's gap is typically 0.6 to 1.1 eV too narrow, and can close."], "caution": "Some of these results are doubtful; see the notes after them.", "structure": {"cell": {"a": 12.162, "b": 16.744, "c": 4.385}, "sites": [["Ag", "16b", 0.049, 0.2071, 0], ["S", "8a", 0, 0, 0.3305], ["S", "16b", 0.1077, 0.0624, 0.0461]], "relaxed_in": "r²SCAN+rVV10", "starting_structure": "a calculated one from the Alexandria database"}, "values": {"largest_longitudinal_e_C_per_m2": null, "largest_longitudinal_d_pC_per_N": null, "largest_shear_d_pC_per_N": null, "size_of_hydrostatic_d_pC_per_N": null, "largest_longitudinal_g_mV_m_per_N": null, "largest_thickness_coupling_k2_percent": null, "largest_shear_thickness_coupling_k2_percent": null, "largest_clamped_film_e31f_C_per_m2": null, "largest_harvesting_figure_GPa": null, "e_C_per_m2": null, "d_pC_per_N": null}, "ground_state": {"method": "r²SCAN+rVV10", "program": "dft", "energy_above_hull_meV_per_atom": 113, "magnetic_order": "none"}, "notes_on_the_results": {"notes": ["No reliable coefficients were found. The lowest vibration at Γ has a frequency of 15i cm⁻¹, which is within its error of zero, so the calculation can't tell whether the crystal would distort. That vibration's kinetic energy is 50% Ag and 50% S."]}, "run_times": {"this_property": ["r²SCAN+rVV10 finite-difference Γ-point phonons with their ground state (10 atoms, 160 k-points): 6.0 min on 4 vCPUs (Intel Xeon Platinum 8375C).", "r²SCAN DFPT permittivity and Born charges with their ground state (10 atoms, 160 k-points, further k-points of its own for the field's response): 3.0 min on 4 vCPUs (Intel Xeon 6975P-C).", "Together these used 36 vCPU-minutes."]}}